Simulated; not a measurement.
{"formula": "Hf4TiZn3", "space_group": "P4/mmm", "property": "electric field gradients and quadrupole couplings", "method": {"name": "r²SCAN", "program": "dft", "known_error": "In our tests on 74 crystals, none a known magnet or with a U, 83 quadrupole couplings lay typically 10% from the measured ones, but small ones can be far off, and in four salts with nearly degenerate d orbitals Fe's Mössbauer splittings were mostly 1.6 to 3 times too large."}, "notes": ["The gradients are for atoms at rest. Vzz is the tensor's principal value of largest size. A coupling is the size of eQVzz/h, for the isotope's tabulated quadrupole moment Q (Stone, IAEA, INDC(NDS)-0833, 2021). A site's number counts its element's sites in the structure's order.", "Spin–orbit coupling is left out, which can move the gradients at and beside Hf. In our tests it moved some heavy elements' by next to nothing, and Bi's in Bi₂Se₃ by over half.", "The gradients are those of the magnetic state, whose order, uneven filling of the orbitals or slight distortion can give a site a gradient or an asymmetry that the structure's symmetry forbids. Where it makes a site's atoms differ, the largest is given. An NQR line leaves out the hyperfine field of that order, which would split it.", "The remaining notes are on the crystal's structure and ground state.", "r²SCAN can give a metal moments that are too large, or that the real one lacks, and can choose the wrong order."], "caution": "Some of these results are doubtful; see the notes after them.", "structure": {"cell": {"a": 3.293, "c": 13.536}, "sites": [["Hf", "2g", 0, 0, 0.1325], ["Hf", "2g", 0, 0, 0.3786], ["Ti", "1c", 0.5, 0.5, 0], ["Zn", "1d", 0.5, 0.5, 0.5], ["Zn", "2h", 0.5, 0.5, 0.2562]], "relaxed_in": "r²SCAN", "starting_structure": "a calculated one from the Alexandria database"}, "values": {"sites": {"Hf1": {"Vzz_1e21_V_per_m2": 0.15, "asymmetry": 0.0, "isotope": "177Hf", "quadrupole_coupling_size_MHz": 12.5, "highest_NQR_line_MHz": 2.68}, "Hf2": {"Vzz_1e21_V_per_m2": -0.8, "asymmetry": 0.0, "isotope": "177Hf", "quadrupole_coupling_size_MHz": 65.4, "highest_NQR_line_MHz": 14.0}, "Ti": {"Vzz_1e21_V_per_m2": 3.4, "asymmetry": 0.0, "isotope": "49Ti", "quadrupole_coupling_size_MHz": 20.3, "highest_NQR_line_MHz": 4.35}, "Zn1": {"Vzz_1e21_V_per_m2": -0.23, "asymmetry": 0.0, "Vzz_axis": "along c", "isotope": "67Zn", "quadrupole_coupling_size_MHz": 0.664, "highest_NQR_line_MHz": 0.199}, "Zn2": {"Vzz_1e21_V_per_m2": -0.81, "asymmetry": 0.0, "Vzz_axis": "along c", "isotope": "67Zn", "quadrupole_coupling_size_MHz": 2.38, "highest_NQR_line_MHz": 0.715}}}, "ground_state": {"method": "r²SCAN", "program": "dft", "energy_above_hull_meV_per_atom": 47, "magnetic_order": "antiferromagnetic"}, "notes_on_the_results": {"notes": ["At Zn1, a coarser mesh of k-points changes the gradient by 13%.", "At Hf1, Hf2 and Ti, a coarser mesh of k-points may change the gradient by up to a quarter, or by 0.04 × 10²¹ V/m² where it is small."]}, "run_times": {"this_property": ["r²SCAN single point with electric field gradients, 2 runs (16 atoms, spin-polarised): 46 s (324 k-points) and 49 s (675 k-points) on 16 vCPUs."]}}